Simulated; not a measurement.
{"formula": "CsGdCdS3", "space_group": "Cmcm", "property": "magnetic ground state among collinear orders", "method": {"name": "r²SCAN+rVV10", "program": "dft", "known_error": "On compounds whose moments are Gd's in our tests, it told rightly whether a magnet has a net moment or is an antiferromagnet in 74 of 88, and gave a net moment to 14 of the 68 antiferromagnets. Its competing phases and elements may have used any of our builds. Put on one zero, their energies agreed within 0.13 meV per atom in nine of ten, but about one magnetic run in fifty ended in another state."}, "notes": ["The moments are spins alone, and a site's is that within a sphere whose radius is about 0.4 of its atom's shortest bond.", "The gap in r²SCAN+rVV10 is typically 20 to 30% too narrow, by our tests."], "caution": "Some of these results are doubtful; see the notes after them.", "values": {"magnetic_order": "antiferromagnetic", "kind_of_order_is_decided_in_this_method": true, "net_moment_μB_per_formula_unit": 0.0, "site_moments_μB": {"Gd": [6.96, -6.96]}, "list_of_orders": [{"order": "the ground state's order (spins opposed in all of the Gd–Gd pairs at 4.15 Å, all at 5.40 Å and half at 7.93 Å)", "energy_meV_per_magnetic_atom": -2.4}, {"order": "spins opposed in all of the Gd–Gd pairs at 4.15 Å, half at 5.40 Å and half at 7.93 Å", "energy_meV_per_magnetic_atom": -2.0}, {"order": "spins opposed in all of the Gd–Gd pairs at 4.15 Å, none at 5.40 Å and half at 7.93 Å", "energy_meV_per_magnetic_atom": -1.6}, {"order": "spins opposed in none of the Gd–Gd pairs at 4.15 Å, all at 5.40 Å and none at 7.93 Å", "energy_meV_per_magnetic_atom": -0.8}, {"order": "parallel spins", "energy_meV_per_magnetic_atom": 0}]}, "structure": {"cell": {"a": 4.149, "b": 15.3, "c": 10.797}, "sites": [["Cs", "4c", 0, 0.2613, 0.25], ["Gd", "4a", 0, 0, 0], ["Cd", "4c", 0, 0.5443, 0.25], ["S", "4c", 0, 0.9452, 0.25], ["S", "8f", 0, 0.3813, 0.5461]], "relaxed_in": "r²SCAN+rVV10", "starting_structure": "a calculated one, made by putting other elements into a structure from the Materials Project or the Crystallography Open Database and relaxing it with the learned potential PET-OMat"}, "ground_state": {"method": "r²SCAN+rVV10", "program": "dft", "energy_above_hull_meV_per_atom": 9}, "notes_on_the_results": {"notes": ["By their coarse meshes of k-points, the list's energies can be several meV off.", "Spins are opposed in all of the Gd–Gd pairs at 4.15 Å and in all at 5.40 Å. The spins form alternating (112) layers, 3.2 Å apart. The pairs that S bridges at over 140° are Gd–S–Gd at 5.40 Å (145°), all opposed.", "This is the lowest state found from nine collinear starts. The list's distances and energies, per Gd, are from rougher runs with fewer k-points, on the structure relaxed from parallel spins. With the full k-points, and relaxed only where that promised a gain, this state lies 2.3 meV per Gd below parallel spins. Relaxing this order promised next to no gain, so its structure is the one to which the parallel start relaxed. The list leaves out further states, from −0.8 up."]}}